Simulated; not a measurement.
{"formula": "YP3O9", "space_group": "Cc", "property": "infrared spectrum", "method": {"name": "r²SCAN, from the harmonic vibrations at Γ and the Born charges", "program": "dft", "known_error": "In our tests of r²SCAN on 200 measured infrared and Raman lines of 41 crystals, half of the frequencies were within 1.6% and nine in ten within 7%, soft ones worst, but no intensity was compared with a measurement."}, "notes": ["By symmetry, the optical modes are 37A′ + 38A″, seen in both Raman and infrared spectra.", "Only a few kinds of bond are examined in naming a mode's motion, so it may also stretch others.", "The lines are at their harmonic, transverse frequencies. Stability away from Γ wasn't calculated. Intensities are areas, averaged over directions and for a mole of the formula as it's written. A relative one has the largest as 100. Brackets give the direction of the field that is absorbed. Only the main shares of the kinetic energy are given.", "The remaining notes are on the crystal's structure and ground state.", "A real form can lie above another if it is made at high pressure or temperature. DFT can also misrank two forms, as r²SCAN puts rutile above anatase, and hcp Co above bcc.", "The gap in r²SCAN is typically 20 to 30% too narrow, by our tests."], "caution": "Some of these results are doubtful; see the notes after them.", "structure": {"cell": {"a": 14.229, "b": 6.743, "c": 10.078, "beta": 127.59}, "sites": [["Y", "4a", 0, 0.2332, 0], ["P", "4a", 0.152, 0.4114, 0.8349], ["P", "4a", 0.2573, 0.0822, 0.7735], ["P", "4a", 0.3469, 0.3949, 0.6623], ["O", "4a", 0.068, 0.3181, 0.8579], ["O", "4a", 0.1026, 0.4898, 0.1725], ["O", "4a", 0.1363, 0.013, 0.6322], ["O", "4a", 0.2288, 0.4285, 0.4777], ["O", "4a", 0.2505, 0.2529, 0.8774], ["O", "4a", 0.3175, 0.1855, 0.7002], ["O", "4a", 0.3438, 0.0665, 0.3966], ["O", "4a", 0.3603, 0.4527, 0.2798], ["O", "4a", 0.4487, 0.3689, 0.6582]], "relaxed_in": "r²SCAN", "starting_structure": "a calculated one from the Materials Project"}, "values": {"infrared_active_lines": 75, "strongest_line_cm-1": 1082, "its_intensity_km_per_mol": 1503, "total_intensity_km_per_mol": 11058, "highest_polar_longitudinal_frequency_cm-1": 1327, "lines": [{"frequency_cm-1": 62, "symmetry": "A″ (∥ b)", "relative_intensity": 0, "raman_active": true, "kinetic_energy": "O 79%"}, {"frequency_cm-1": 75, "symmetry": "A″ (∥ b)", "relative_intensity": 0, "raman_active": true, "kinetic_energy": "O 73%, P 21%"}, {"frequency_cm-1": 75, "symmetry": "A′ (⊥ b)", "relative_intensity": 0, "raman_active": true, "kinetic_energy": "O 73%, P 19%"}, {"frequency_cm-1": 87, "symmetry": "A″ (∥ b)", "relative_intensity": 0, "raman_active": true, "kinetic_energy": "O 54%, P 29%, Y 17%"}, {"frequency_cm-1": 100, "symmetry": "A′ (⊥ b)", "relative_intensity": 0, "raman_active": true, "kinetic_energy": "O 73%, P 16%"}, {"frequency_cm-1": 104, "symmetry": "A′ (⊥ b)", "relative_intensity": 0, "raman_active": true, "kinetic_energy": "O 80%"}, {"frequency_cm-1": 110, "symmetry": "A″ (∥ b)", "relative_intensity": 0, "raman_active": true, "kinetic_energy": "O 83%"}, {"frequency_cm-1": 114, "symmetry": "A′ (⊥ b)", "relative_intensity": 0, "raman_active": true, "kinetic_energy": "O 74%"}, {"frequency_cm-1": 126, "symmetry": "A″ (∥ b)", "relative_intensity": 0, "raman_active": true, "kinetic_energy": "Y 45%, O 42%"}, {"frequency_cm-1": 128, "symmetry": "A′ (⊥ b)", "relative_intensity": 0, "raman_active": true, "kinetic_energy": "O 82%"}, {"frequency_cm-1": 142, "symmetry": "A″ (∥ b)", "relative_intensity": 0, "raman_active": true, "kinetic_energy": "O 86%"}, {"frequency_cm-1": 151, "symmetry": "A′ (⊥ b)", "relative_intensity": 0, "raman_active": true, "kinetic_energy": "O 74%, Y 19%"}, {"frequency_cm-1": 172, "symmetry": "A′ (⊥ b)", "relative_intensity": 2, "raman_active": true, "kinetic_energy": "Y 55%, O 42%"}, {"frequency_cm-1": 176, "symmetry": "A″ (∥ b)", "relative_intensity": 0, "raman_active": true, "kinetic_energy": "O 53%, Y 36%"}, {"frequency_cm-1": 191, "symmetry": "A″ (∥ b)", "relative_intensity": 0, "raman_active": true, "kinetic_energy": "O 79%"}, {"frequency_cm-1": 196, "symmetry": "A″ (∥ b)", "relative_intensity": 2, "raman_active": true, "kinetic_energy": "O 63%, Y 23%"}, {"frequency_cm-1": 206, "symmetry": "A″ (∥ b)", "relative_intensity": 3, "raman_active": true, "kinetic_energy": "O 71%, P 15%"}, {"frequency_cm-1": 214, "symmetry": "A′ (⊥ b)", "relative_intensity": 3, "raman_active": true, "kinetic_energy": "O 74%, P 18%"}, {"frequency_cm-1": 227, "symmetry": "A′ (⊥ b)", "relative_intensity": 10, "raman_active": true, "kinetic_energy": "O 53%, Y 33%"}, {"frequency_cm-1": 234, "symmetry": "A′ (⊥ b)", "relative_intensity": 8, "raman_active": true, "kinetic_energy": "O 62%, Y 25%"}, {"frequency_cm-1": 245, "symmetry": "A′ (⊥ b)", "relative_intensity": 14, "raman_active": true, "kinetic_energy": "O 63%, Y 31%"}, {"frequency_cm-1": 245, "symmetry": "A″ (∥ b)", "relative_intensity": 10, "raman_active": true, "kinetic_energy": "O 53%, Y 38%"}, {"frequency_cm-1": 246, "symmetry": "A″ (∥ b)", "relative_intensity": 8, "raman_active": true, "kinetic_energy": "O 68%, Y 28%"}, {"frequency_cm-1": 267, "symmetry": "A′ (⊥ b)", "relative_intensity": 7, "raman_active": true, "kinetic_energy": "O 82%"}, {"frequency_cm-1": 281, "symmetry": "A″ (∥ b)", "relative_intensity": 0, "raman_active": true, "kinetic_energy": "O 74%"}, {"frequency_cm-1": 290, "symmetry": "A″ (∥ b)", "relative_intensity": 0, "raman_active": true, "kinetic_energy": "O 81%, P 17%"}, {"frequency_cm-1": 297, "symmetry": "A′ (⊥ b)", "relative_intensity": 0, "raman_active": true, "kinetic_energy": "O 82%, P 18%"}, {"frequency_cm-1": 322, "symmetry": "A″ (∥ b)", "relative_intensity": 0, "raman_active": true, "kinetic_energy": "O 87%"}, {"frequency_cm-1": 331, "symmetry": "A′ (⊥ b)", "relative_intensity": 0, "raman_active": true, "kinetic_energy": "O 88%"}, {"frequency_cm-1": 338, "symmetry": "A″ (∥ b)", "relative_intensity": 0, "raman_active": true, "kinetic_energy": "O 86%"}, {"frequency_cm-1": 346, "symmetry": "A′ (⊥ b)", "relative_intensity": 0, "raman_active": true, "kinetic_energy": "O 89%"}, {"frequency_cm-1": 352, "symmetry": "A″ (∥ b)", "relative_intensity": 0, "raman_active": true, "kinetic_energy": "O 91%"}, {"frequency_cm-1": 369, "symmetry": "A′ (⊥ b)", "relative_intensity": 1, "raman_active": true, "kinetic_energy": "O 86%"}, {"frequency_cm-1": 391, "symmetry": "A″ (∥ b)", "relative_intensity": 7, "raman_active": true, "kinetic_energy": "O 89%"}, {"frequency_cm-1": 394, "symmetry": "A′ (⊥ b)", "relative_intensity": 8, "raman_active": true, "kinetic_energy": "O 86%"}, {"frequency_cm-1": 406, "symmetry": "A′ (⊥ b)", "relative_intensity": 1, "raman_active": true, "kinetic_energy": "O 84%, P 16%"}, {"frequency_cm-1": 427, "symmetry": "A′ (⊥ b)", "relative_intensity": 2, "raman_active": true, "kinetic_energy": "O 90%"}, {"frequency_cm-1": 435, "symmetry": "A″ (∥ b)", "relative_intensity": 2, "raman_active": true, "kinetic_energy": "O 89%"}, {"frequency_cm-1": 458, "symmetry": "A″ (∥ b)", "relative_intensity": 0, "raman_active": true, "kinetic_energy": "O 90%"}, {"frequency_cm-1": 471, "symmetry": "A′ (⊥ b)", "relative_intensity": 33, "raman_active": true, "kinetic_energy": "O 64%, P 36%"}, {"frequency_cm-1": 473, "symmetry": "A″ (∥ b)", "relative_intensity": 0, "raman_active": true, "kinetic_energy": "O 60%, P 39%"}, {"frequency_cm-1": 492, "symmetry": "A′ (⊥ b)", "relative_intensity": 3, "raman_active": true, "kinetic_energy": "O 69%, P 30%"}, {"frequency_cm-1": 501, "symmetry": "A″ (∥ b)", "relative_intensity": 23, "raman_active": true, "kinetic_energy": "O 64%, P 33%"}, {"frequency_cm-1": 509, "symmetry": "A″ (∥ b)", "relative_intensity": 0, "raman_active": true, "kinetic_energy": "O 65%, P 35%"}, {"frequency_cm-1": 518, "symmetry": "A′ (⊥ b)", "relative_intensity": 7, "raman_active": true, "kinetic_energy": "O 62%, P 35%"}, {"frequency_cm-1": 528, "symmetry": "A″ (∥ b)", "relative_intensity": 2, "raman_active": true, "kinetic_energy": "O 62%, P 36%"}, {"frequency_cm-1": 533, "symmetry": "A′ (⊥ b)", "relative_intensity": 10, "raman_active": true, "kinetic_energy": "O 68%, P 29%"}, {"frequency_cm-1": 550, "symmetry": "A′ (⊥ b)", "relative_intensity": 0, "raman_active": true, "kinetic_energy": "O 68%, P 30%"}, {"frequency_cm-1": 553, "symmetry": "A″ (∥ b)", "relative_intensity": 0, "raman_active": true, "kinetic_energy": "O 65%, P 33%"}, {"frequency_cm-1": 585, "symmetry": "A′ (⊥ b)", "relative_intensity": 5, "raman_active": true, "kinetic_energy": "O 73%, P 26%"}, {"frequency_cm-1": 587, "symmetry": "A″ (∥ b)", "relative_intensity": 0, "raman_active": true, "kinetic_energy": "O 76%, P 23%"}, {"frequency_cm-1": 671, "symmetry": "A′ (⊥ b)", "relative_intensity": 2, "raman_active": true, "kinetic_energy": "O 53%, P 47%"}, {"frequency_cm-1": 700, "symmetry": "A″ (∥ b)", "relative_intensity": 9, "raman_active": true, "kinetic_energy": "P 52%, O 47%"}, {"frequency_cm-1": 714, "symmetry": "A″ (∥ b)", "relative_intensity": 0, "raman_active": true, "kinetic_energy": "O 51%, P 48%"}, {"frequency_cm-1": 737, "symmetry": "A′ (⊥ b)", "relative_intensity": 4, "raman_active": true, "kinetic_energy": "P 74%, O 26%"}, {"frequency_cm-1": 761, "symmetry": "A′ (⊥ b)", "relative_intensity": 5, "raman_active": true, "kinetic_energy": "P 62%, O 38%"}, {"frequency_cm-1": 783, "symmetry": "A″ (∥ b)", "relative_intensity": 0, "raman_active": true, "kinetic_energy": "P 78%, O 22%", "motion": "stretches P–O"}, {"frequency_cm-1": 935, "symmetry": "A′ (⊥ b)", "relative_intensity": 65, "raman_active": true, "kinetic_energy": "O 87%", "motion": "stretches P–O"}, {"frequency_cm-1": 984, "symmetry": "A″ (∥ b)", "relative_intensity": 14, "raman_active": true, "kinetic_energy": "O 82%, P 18%", "motion": "stretches P–O"}, {"frequency_cm-1": 1005, "symmetry": "A″ (∥ b)", "relative_intensity": 83, "raman_active": true, "kinetic_energy": "O 79%, P 21%", "motion": "stretches P–O"}, {"frequency_cm-1": 1046, "symmetry": "A′ (⊥ b)", "relative_intensity": 19, "raman_active": true, "kinetic_energy": "O 75%, P 25%", "motion": "stretches P–O"}, {"frequency_cm-1": 1082, "symmetry": "A′ (⊥ b)", "relative_intensity": 100, "raman_active": true, "kinetic_energy": "O 71%, P 29%", "motion": "stretches P–O"}, {"frequency_cm-1": 1085, "symmetry": "A″ (∥ b)", "relative_intensity": 33, "raman_active": true, "kinetic_energy": "O 78%, P 22%", "motion": "stretches P–O"}, {"frequency_cm-1": 1118, "symmetry": "A′ (⊥ b)", "relative_intensity": 0, "raman_active": true, "kinetic_energy": "O 87%", "motion": "stretches P–O"}, {"frequency_cm-1": 1119, "symmetry": "A″ (∥ b)", "relative_intensity": 5, "raman_active": true, "kinetic_energy": "O 89%", "motion": "stretches P–O"}, {"frequency_cm-1": 1127, "symmetry": "A′ (⊥ b)", "relative_intensity": 1, "raman_active": true, "kinetic_energy": "O 92%", "motion": "stretches P–O"}, {"frequency_cm-1": 1164, "symmetry": "A″ (∥ b)", "relative_intensity": 0, "raman_active": true, "kinetic_energy": "O 75%, P 25%", "motion": "stretches P–O"}, {"frequency_cm-1": 1166, "symmetry": "A″ (∥ b)", "relative_intensity": 2, "raman_active": true, "kinetic_energy": "O 76%, P 24%", "motion": "stretches P–O"}, {"frequency_cm-1": 1197, "symmetry": "A′ (⊥ b)", "relative_intensity": 7, "raman_active": true, "kinetic_energy": "O 72%, P 28%", "motion": "stretches P–O"}, {"frequency_cm-1": 1226, "symmetry": "A′ (⊥ b)", "relative_intensity": 100, "raman_active": true, "kinetic_energy": "O 56%, P 44%", "motion": "stretches P–O"}, {"frequency_cm-1": 1233, "symmetry": "A′ (⊥ b)", "relative_intensity": 16, "raman_active": true, "kinetic_energy": "O 57%, P 43%", "motion": "stretches P–O"}, {"frequency_cm-1": 1234, "symmetry": "A″ (∥ b)", "relative_intensity": 3, "raman_active": true, "kinetic_energy": "O 58%, P 42%", "motion": "stretches P–O"}, {"frequency_cm-1": 1243, "symmetry": "A″ (∥ b)", "relative_intensity": 36, "raman_active": true, "kinetic_energy": "O 55%, P 45%", "motion": "stretches P–O"}, {"frequency_cm-1": 1248, "symmetry": "A′ (⊥ b)", "relative_intensity": 53, "raman_active": true, "kinetic_energy": "O 57%, P 43%", "motion": "stretches P–O"}, {"frequency_cm-1": 1324, "symmetry": "A″ (∥ b)", "relative_intensity": 2, "raman_active": true, "kinetic_energy": "O 58%, P 42%", "motion": "stretches P–O"}]}, "ground_state": {"method": "r²SCAN", "program": "dft", "energy_above_hull_meV_per_atom": 12, "magnetic_order": "none"}, "notes_on_the_results": {"notes": ["The second strongest line, at 1226 cm⁻¹, is 100% as strong as the strongest, so a small error could make them change places.", "The Born charges, as means over directions and each element's atoms, are 4.05 for Y, 3.78 for P and −1.71 for O. A line's dipole needn't follow from the mean Born charges, since their principal values run from −3.54 to −0.85 for O.", "The remaining notes are on the crystal's structure and ground state.", "The crystal lies 12 meV per atom above another structure of this formula, a measured one (COD 1533452) in space group P2_1/m."]}, "run_times": {"this_property": ["r²SCAN DFPT Γ-point phonons, permittivity and Born charges with their ground state (26 atoms, 30 k-points, further k-points of its own for the field's response): 83 s on 16 vCPUs (AMD EPYC)."]}}